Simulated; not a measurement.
{"material": "Im-3m Fe(111) on Pnma MoGe₂(001)", "family": "joints between two conductors", "design": {"substrate": "MoGe2", "film": "Fe", "fit": 1}, "method": "One abrupt interface between two stoichiometric slabs in vacuum, at 0 K, with the film strained to the substrate. Indices are on the axes of each space group's standard setting. Each crystal was relaxed beforehand in r²SCAN+rVV10 in VASP. The learned potential PET-MAD ranked its faces and endings, and with D3 chose the arrangement, and but for magnetic metals and some other magnets set the film's thinning and inner displacements and each slab's far face, which DFT holds as they are. r²SCAN+rVV10 in our DFT code (PAW, 480 eV, dipole correction) relaxed up to 6 Å on each side of the interface, and the same atoms of each slab alone, for up to three pairs of endings. The values are those of the pair with the highest work of separation less the cost of its two cuts, which is the potential's less what the bare slabs gain in DFT.", "check_against_measurements": {"summary": "The works were compared with published values for 30 pairs. The 6 pairs of solid elements, whose values rest on estimated surface energies, were 0.27 J/m² off (root mean square), but the 24 of a metal on a carbide, nitride or boride, mostly measured as liquid drops and then raised by 28% (the median by which the solid metals' calculated surface energies exceed their liquids' measured surface tensions), were 1.3 J/m² too high on average, and their differences hardly beat predicting none (1.15 against 1.26 J/m²). The work functions of 41 faces, nearly all of elements, were 0.31 eV off, and 0.11 eV too low on average. Works between other compounds, and the distance, are unchecked. About a fifth of the library was added after this comparison: most of its magnets, ordered alloys and semimetals, every crystal of over 24 atoms, and those with Pr, Nd or a noble gas.", "properties": {"work of separation": {"bar": "missed, with an error in a change of 1.18 J/m², against a bar of 0.45 and 1.44 for predicting no change", "least_change_taken_as_resolved": "1.45 J/m²"}, "contact potential": {"bar": "missed, with an error in a change of 0.41 eV, against a bar of 0.30 and 0.82 for predicting no change", "least_change_taken_as_resolved": "0.45 eV"}}}, "warnings": ["Nothing tests whether the two crystals would react, or whether this interface could be grown. Other faces, endings or oxygen contents can give very different values."], "caution": "Some of these results are doubtful; see the notes after them.", "substrate": {"formula": "MoGe2", "space_group": "Pnma", "lattice_lengths_A": [6.334, 3.451, 8.56], "face": "(001)", "cells_in_the_ending": 1, "outer_planes_before_relaxing": "Ge, Mo at 0.3 Å, Mo at 1.7 Å, Ge at 2.0 Å", "bare_work_function_eV": 4.28}, "film": {"formula": "Fe", "space_group": "Im-3m", "lattice_lengths_A": [2.855, 2.855, 2.855], "face": "(111)", "cells_in_the_ending": 1, "outer_planes_before_relaxing": "Fe, Fe at 0.8 Å, Fe at 1.6 Å, Fe at 2.5 Å", "note": "The lattice lengths are the unstrained crystal's, and the bare levels the strained film's.", "bare_work_function_eV": 3.89}, "fit": "3 cells of Fe(111) on 2 of MoGe₂(001), with [11-2] along [010], in 43.7 Å² and 78 atoms; the film is strained by +4.6% and −1.3% in the plane and −1.8% along its normal", "values": {"work_of_separation_J_per_m2": 4.15, "shortest_distance_across_A": 2.39, "contact_potential_eV": -0.39}, "standard_errors": {}, "definitions": {"work_of_separation_J_per_m2": "The energy to part the interface into two relaxed slabs, with the film still strained.", "shortest_distance_across_A": "The shortest distance between an atom of the substrate and one of the film.", "contact_potential_eV": "The film's work function less the substrate's, on the bare faces that join."}, "search": ["the learned potential PET-MAD, with D3's dispersion, relaxed 32 placings of 2 pairs of endings, and has a work of separation of 5.26 J/m² for this one", "MoGe₂ ends, before relaxing and in one cell of its face, in Ge, Mo at 0.3 Å, Mo at 1.7 Å, Ge at 2.0 Å", "the potential has no spin, and was given Cr in place of Fe", "in the search, ferromagnetic Fe kept its bulk's structure throughout"], "other_endings": ["in the same DFT with MoGe₂ ending in Ge, Ge at 0.7 Å, Ge at 1.5 Å, Mo at 1.8 Å, which ranks 0.25 J/m² behind: contact potential −1.43 eV and work of separation 3.80 J/m² (its joined cell's furthest atom, of Ge, moved 2.00 Å; less sure, for a rearranged joined cell)"], "bonding": "shortest distance across 2.39 Å (Fe–Ge, the film's atom first); contacts within 1.17 times their covalent radii and 0.7 Å of both atoms' shortest: Fe–Ge 25.2 per nm² at 2.39–2.78 Å, Fe–Mo 27.4 per nm² at 2.39–3.02 Å", "structure": {"cell_A": [[-6.903, 0.0, 0.0], [-3.451, -6.334, 0.0], [0.0, 0.0, 38.4]], "symbols": "Ge Ge Ge Mo Mo Ge Ge Ge Ge Mo Mo Ge Ge Ge Ge Mo Mo Ge Ge Ge Ge Mo Mo Ge Ge Ge Ge Mo Mo Ge Ge Ge Ge Mo Mo Ge Fe Fe Fe Fe Fe Fe Fe Fe Fe Fe Fe Fe Fe Fe Fe Fe Fe Fe Fe Fe Fe Fe Fe Fe Fe Fe Fe Fe Fe Fe Fe Fe Fe Fe Fe Fe Fe Fe Fe Fe Fe Fe", "substrate_atoms": 36, "positions_from_the_learned_potential_A": [[-6.03, -0.87, 7.33], [-4.31, -5.49, 8.09], [-6.04, -3.46, 9.12], [-4.31, -1.53, 9.34], [-4.31, -4.74, 10.63], [-6.04, -0.4, 10.97], [-4.31, -2.3, 11.78], [-6.04, -4.02, 12.48], [-4.31, -5.93, 13.26], [-6.04, -1.58, 13.6], [-6.06, -4.76, 14.94], [-4.31, -2.79, 15.24], [-6.03, -0.86, 16.08], [-4.34, -5.55, 16.68], [-6.06, -3.46, 17.44], [-4.34, -1.58, 17.92], [-4.34, -4.69, 19.01], [-6.38, -0.47, 19.64], [-2.58, -0.87, 7.33], [-7.76, -5.49, 8.09], [-2.59, -3.46, 9.12], [-0.86, -1.53, 9.34], [-7.76, -4.74, 10.63], [-2.59, -0.4, 10.97], [-7.76, -2.3, 11.78], [-2.59, -4.02, 12.48], [-7.77, -5.93, 13.26], [-2.59, -1.58, 13.6], [-9.46, -4.77, 14.95], [-7.76, -2.76, 15.23], [-2.63, -0.88, 16.08], [-7.72, -5.49, 16.92], [-2.55, -3.59, 17.42], [-0.92, -1.57, 17.92], [-6.95, -4.8, 19.57], [-3.05, -2.57, 19.81], [-4.44, -4.71, 31.07], [-2.14, -0.49, 30.26], [-6.75, -0.49, 29.45], [-4.44, -4.71, 28.64], [-2.14, -0.49, 27.83], [-6.75, -0.49, 27.02], [-4.44, -4.71, 26.21], [-2.14, -0.49, 25.4], [-6.75, -0.49, 24.59], [-4.44, -4.71, 23.78], [-2.14, -0.49, 22.97], [-6.75, -0.49, 22.16], [-4.44, -4.71, 21.36], [-2.14, -0.49, 20.55], [-7.9, -2.6, 31.07], [-9.05, -4.71, 30.26], [-6.75, -4.71, 29.45], [-7.9, -2.6, 28.64], [-9.05, -4.71, 27.83], [-6.75, -4.71, 27.02], [-7.9, -2.6, 26.21], [-9.05, -4.71, 25.4], [-6.75, -4.71, 24.59], [-7.9, -2.6, 23.78], [-9.05, -4.71, 22.97], [-6.75, -4.71, 22.16], [-7.9, -2.6, 21.36], [-9.05, -4.71, 20.55], [-4.44, -0.49, 31.07], [-5.59, -2.6, 30.26], [-3.29, -2.6, 29.45], [-4.44, -0.49, 28.64], [-5.59, -2.6, 27.83], [-3.29, -2.6, 27.02], [-4.44, -0.49, 26.21], [-5.59, -2.6, 25.4], [-3.29, -2.6, 24.59], [-4.44, -0.49, 23.78], [-5.59, -2.6, 22.97], [-3.29, -2.6, 22.16], [-4.44, -0.49, 21.36], [-5.59, -2.6, 20.55]], "relaxed_positions_A": [[-6.03, -0.87, 7.33], [-4.31, -5.49, 8.09], [-6.04, -3.46, 9.12], [-4.31, -1.53, 9.34], [-4.31, -4.74, 10.63], [-6.04, -0.4, 10.97], [-4.31, -2.3, 11.78], [-6.04, -4.02, 12.48], [-4.31, -5.93, 13.26], [-6.04, -1.58, 13.6], [-6.05, -4.75, 14.94], [-4.31, -2.78, 15.25], [-6.02, -0.85, 16.08], [-4.32, -5.52, 16.7], [-6.03, -3.48, 17.41], [-4.34, -1.61, 17.91], [-4.34, -4.65, 19.04], [-6.3, -0.43, 19.6], [-2.58, -0.87, 7.33], [-7.76, -5.49, 8.09], [-2.59, -3.46, 9.12], [-0.86, -1.53, 9.34], [-7.76, -4.74, 10.63], [-2.59, -0.4, 10.97], [-7.76, -2.3, 11.78], [-2.59, -4.02, 12.48], [-7.77, -5.93, 13.26], [-2.59, -1.58, 13.6], [-9.45, -4.76, 14.95], [-7.75, -2.75, 15.26], [-2.61, -0.89, 16.09], [-7.72, -5.5, 16.9], [-2.53, -3.58, 17.43], [-0.89, -1.58, 17.91], [-7.02, -4.81, 19.46], [-3.06, -2.5, 19.88], [-4.56, -4.71, 31.1], [-2.25, -0.49, 30.29], [-6.86, -0.49, 29.48], [-4.56, -4.71, 28.67], [-2.25, -0.49, 27.86], [-6.86, -0.49, 27.06], [-4.56, -4.71, 26.25], [-2.22, -0.49, 25.41], [-6.8, -0.49, 24.6], [-4.5, -4.72, 23.84], [-2.16, -0.48, 22.94], [-6.72, -0.5, 22.13], [-4.51, -4.7, 21.49], [-2.05, -0.37, 20.42], [-8.01, -2.6, 31.1], [-9.16, -4.71, 30.29], [-6.86, -4.71, 29.48], [-8.01, -2.6, 28.67], [-9.16, -4.71, 27.86], [-6.86, -4.71, 27.06], [-8.01, -2.6, 26.25], [-9.13, -4.72, 25.44], [-6.82, -4.72, 24.61], [-7.92, -2.59, 23.77], [-9.08, -4.72, 23.02], [-6.81, -4.72, 22.12], [-7.87, -2.58, 21.23], [-9.1, -4.68, 20.63], [-4.56, -0.49, 31.1], [-5.71, -2.6, 30.29], [-3.4, -2.6, 29.48], [-4.56, -0.49, 28.67], [-5.71, -2.6, 27.86], [-3.4, -2.6, 27.06], [-4.56, -0.49, 26.25], [-5.68, -2.6, 25.41], [-3.35, -2.6, 24.63], [-4.48, -0.51, 23.77], [-5.64, -2.61, 22.94], [-3.29, -2.6, 22.26], [-4.39, -0.55, 21.23], [-5.61, -2.68, 20.41]], "largest_force_eV_per_A": 0.066}, "notes_on_the_results": {"known_limit": "The crystals have begun to react or mix, which the values include, where atoms have lost at least half of their shortest bonds to their own crystal and are bonded to the other: 1 Mo of MoGe₂ (from Ge to Fe).", "warnings": ["The joined cell has rearranged, moving an atom of Ge in MoGe₂ by 2.2 Å, and another search could end elsewhere."]}, "run_times": ["structure search with the learned potential PET-MAD and D3 (78 atoms): 181 s on 16 vCPUs (AMD EPYC).", "r²SCAN+rVV10 relaxation of a slab in our DFT code, 5 runs (36 to 78 atoms): 138 to 1,848 s each on 16 vCPUs (AMD EPYC, Intel Xeon).", "r²SCAN+rVV10 single point of a slab in our DFT code, 2 runs (78 atoms): 272 to 421 s each on 60 vCPUs (AMD EPYC).", "r²SCAN+rVV10 single point of a slab in our DFT code, 3 runs (36 to 42 atoms): 43 to 250 s each on 16 vCPUs (AMD EPYC)."]}